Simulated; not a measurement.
{"formula": "La3S4", "space_group": "I-43d", "property": "the elastic constants, and the bulk, shear and Young's moduli", "method": {"name": "small strains, starting from the crystal as relaxed in rVV10", "program": "VASP 6.6.1", "run_in": "rVV10", "as_run": ["VASP strained the relaxed crystal, in rVV10."], "in_general": "The cell is strained slightly along each independent direction, its atoms are relaxed, and the elastic constants are read from the stresses, in the ground state's own method and magnetic order. The moduli are Hill's means for a dense polycrystal at 0 K. They say how a perfect crystal gives at first, and nothing of when it yields or breaks. Our DFT code, VASP or ABINIT gives the forces and stresses, and our own scripts fit the constants to them. Outside our DFT code they also relax the atoms, and they correct VASP's stress for its cutoff."}, "notes": ["VASP strained the relaxed crystal, in rVV10."], "caution": "Some of these results are doubtful; see the notes after them.", "values": {"bulk_modulus_in_GPa": 77, "shear_modulus_in_GPa": 27, "Young's_modulus_in_GPa": 72}, "structure": {"cell": {"a": 8.813}, "sites": [["La", "12a", 0.375, 0, 0.25], ["S", "16c", 0.0745, 0.0745, 0.0745]], "relaxed_in": "rVV10", "starting_structure": "a measured one from the Crystallography Open Database"}, "notes_on_the_results": {"notes": ["Elastic constants in GPa (atoms relaxed under strains of about 2%): C₁₁ = 112, C₁₂ = 59.8, C₄₄ = 27.6.", "A polycrystal, by Hill's mean: bulk modulus 77.0 GPa, shear modulus 26.9 GPa, Young's modulus 72.2 GPa, Poisson's ratio 0.34.", "A strain moves atoms by up to 0.08 Å, so a constant may depend on the strain's size."]}, "run_times": {"this_calculation": ["The learned potential PET-OMat, finite-difference Hessian to precondition DFT's relaxation, 3 runs (14 atoms): 9 to 11 s each on 4 vCPUs (AMD EPYC), summing to 30 s.", "VASP, rVV10 relaxation in a fixed cell for the elastic constants, 3 runs (14 atoms, 8×8×8 k-mesh): from 6.0 min (2 steps) to 26 min (4 steps) on 16 vCPUs, summing to 57 min.", "VASP, rVV10 single point for the elastic constants (14 atoms, 8×8×8 k-mesh): 4.3 min on 16 vCPUs (AMD EPYC).", "Together these used 16 vCPU-hours."]}}